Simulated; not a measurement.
{"material": "amorphous P₂Ti₂O₉ on 4H-SiC", "family": "amorphous insulators on GaN and silicon carbide", "design": {"channel": "4H-SiC", "host": "P", "guest": "Ti", "share": 0.5, "nitrogen": 0}, "what": "one periodic stack of amorphous P₂Ti₂O₉ and 4H-SiC(0001), with two interfaces", "formula": "Ti16C120H24O84P16Si120", "method": "Quenched from the melt with the learned potential PET-MAD, and partly relaxed in r²SCAN with the channel's inner planes held. The barriers use this stack's line-up, HSE06 edges for the channel, and dielectric-dependent PBE0 edges for the vibrating glass. The channel is two mirrored halves, whose backs are capped with hydrogen and face each other across a gap.", "check_against_measurements": {"summary": "Barriers for holes were compared with 18 photoemission values from three groups, mostly of simple oxides on GaN. A change of insulator within one group's values was 0.63 eV off, against 1.03 eV for predicting no change, but among the metal oxides alone it was hardly better than predicting no change. Barriers for electrons failed the same check (1.6 eV off, no better than no change), and oxynitrides, the interface's own dipole and the other properties are unchecked.", "properties": {"barrier for holes": {"bar": "missed, with an error in a change of 0.63 eV, where 0.5 was allowed and predicting no change gives 1.03", "least_change_taken_as_resolved": "0.65 eV"}}, "failed": {"barrier for electrons": "an error in a change of 1.63 eV, against a bar of 0.50 and 1.60 for predicting no change"}}, "known_limit": "Against 12 measured cases on GaN and SiC, ten of this method's conduction edges were within about 0.8 eV, as often high as low. MgO's was about 3 eV too low, and that of an oxide of Al and Ti 1.5 eV too high. So a change in the barrier for electrons between insulators was no better than predicting none.", "caveats": ["By our own rule, a cell is partly crystallised if its cations' strongest Bragg peak is over half a perfect crystal's. Glassy ones have 0.15 to 0.4 of it, and some lie between.", "The hybrid's gaps of these glasses can miss those of real films by about 2 eV either way. Silica's is 9.9 eV against a measured 8.9 (Afanas'ev and Stesmans, 2000), and MgO's barriers on GaN are 2.3 eV for holes and 0.1 for electrons, against a measured 1.2 and 2.8 (Supardan and colleagues, 2019)."], "quench_ps": 13.8, "partly_crystallised": false, "strongest_bragg_peak_of_the_cations": 0.248, "barriers_ev": {"electrons": 0.904, "holes": 1.99}, "r2scan_gap_at_one_k_point_ev": 2.064, "largest_force_left_ev_angstrom": 0.082, "structure_from_learned_potential": {"lattice_angstrom": [[9.228, 5.328, 0.0], [-9.228, 5.328, 0.0], [0.0, 0.0, 49.484]], "sites_fractional": [["Si", 0.0013, 0.5007, 0.5525], ["Si", 0.1618, 0.8353, 0.5528], ["Si", 0.9997, 0.9993, 0.5516], ["Si", 0.1626, 0.3294, 0.5547], ["Si", 0.3339, 0.6723, 0.554], ["Si", 0.3353, 0.1646, 0.5568], ["Si", 0.4952, 0.5017, 0.5585], ["Si", 0.6665, 0.8414, 0.5522], ["Si", 0.4989, 0.0039, 0.5541], ["Si", 0.6686, 0.3381, 0.5532], ["Si", 0.8337, 0.6708, 0.5521], ["Si", 0.835, 0.1702, 0.5527], ["C", 0.1657, 0.6697, 0.5414], ["C", 0.3305, 0.9998, 0.5414], ["C", 0.1693, 0.1663, 0.542], ["C", 0.3306, 0.5006, 0.5431], ["C", 0.4986, 0.8368, 0.5405], ["C", 0.4986, 0.3358, 0.5432], ["C", 0.6633, 0.6678, 0.5429], ["C", 0.836, 0.0038, 0.54], ["C", 0.6673, 0.1699, 0.5412], ["C", 0.8351, 0.5039, 0.5408], ["C", 0.9981, 0.8341, 0.5391], ["C", 0.0014, 0.3355, 0.5404], ["Si", 0.1668, 0.6674, 0.5028], ["Si", 0.3327, 0.0002, 0.5032], ["Si", 0.1679, 0.1668, 0.5033], ["Si", 0.3331, 0.4998, 0.504], ["Si", 0.4994, 0.8339, 0.5027], ["Si", 0.499, 0.3337, 0.504], ["Si", 0.665, 0.6661, 0.5035], ["Si", 0.8339, 0.0007, 0.5023], ["Si", 0.6664, 0.1672, 0.503], ["Si", 0.8336, 0.5005, 0.5025], ["Si", 0.9999, 0.8336, 0.5018], ["Si", 0.0006, 0.3338, 0.5026], ["C", 0.1667, 0.5, 0.4903], ["C", 0.3333, 0.8333, 0.4903], ["C", 0.1667, 1.0, 0.4903], ["C", 0.3333, 0.3333, 0.4903], ["C", 0.5, 0.6667, 0.4903], ["C", 0.5, 0.1667, 0.4903], ["C", 0.6667, 0.5, 0.4903], ["C", 0.8333, 0.8333, 0.4903], ["C", 0.6667, 1.0, 0.4903], ["C", 0.8333, 0.3333, 0.4903], ["C", 0.0, 0.6667, 0.4903], ["C", 0.0, 0.1667, 0.4903], ["Si", 0.1667, 0.5, 0.452], ["Si", 0.3333, 0.8333, 0.452], ["Si", 0.1667, 1.0, 0.452], ["Si", 0.3333, 0.3333, 0.452], ["Si", 0.5, 0.6667, 0.452], ["Si", 0.5, 0.1667, 0.452], ["Si", 0.6667, 0.5, 0.452], ["Si", 0.8333, 0.8333, 0.452], ["Si", 0.6667, 1.0, 0.452], ["Si", 0.8333, 0.3333, 0.452], ["Si", 0.0, 0.6667, 0.452], ["Si", 0.0, 0.1667, 0.452], ["C", 0.1667, 0.6667, 0.4393], ["C", 0.3333, 0.0, 0.4393], ["C", 0.1667, 0.1667, 0.4393], ["C", 0.3333, 0.5, 0.4393], ["C", 0.5, 0.8333, 0.4393], ["C", 0.5, 0.3333, 0.4393], ["C", 0.6667, 0.6667, 0.4393], ["C", 0.8333, 0.0, 0.4393], ["C", 0.6667, 0.1667, 0.4393], ["C", 0.8333, 0.5, 0.4393], ["C", 0.0, 0.8333, 0.4393], ["C", 0.0, 0.3333, 0.4393], ["Si", 0.1667, 0.6667, 0.4011], ["Si", 0.3333, 0.0, 0.4011], ["Si", 0.1667, 0.1667, 0.4011], ["Si", 0.3333, 0.5, 0.4011], ["Si", 0.5, 0.8333, 0.4011], ["Si", 0.5, 0.3333, 0.4011], ["Si", 0.6667, 0.6667, 0.4011], ["Si", 0.8333, 0.0, 0.4011], ["Si", 0.6667, 0.1667, 0.4011], ["Si", 0.8333, 0.5, 0.4011], ["Si", 0.0, 0.8333, 0.4011], ["Si", 0.0, 0.3333, 0.4011], ["C", 1.0, 0.5, 0.3885], ["C", 0.1667, 0.8333, 0.3885], ["C", 0.0, 0.0, 0.3885], ["C", 0.1667, 0.3333, 0.3885], ["C", 0.3333, 0.6667, 0.3885], ["C", 0.3333, 0.1667, 0.3885], ["C", 0.5, 0.5, 0.3885], ["C", 0.6667, 0.8333, 0.3885], ["C", 0.5, 1.0, 0.3885], ["C", 0.6667, 0.3333, 0.3885], ["C", 0.8333, 0.6667, 0.3885], ["C", 0.8333, 0.1667, 0.3885], ["Si", 1.0, 0.5, 0.3503], ["Si", 0.1667, 0.8333, 0.3503], ["Si", 0.0, 0.0, 0.3503], ["Si", 0.1667, 0.3333, 0.3503], ["Si", 0.3333, 0.6667, 0.3503], ["Si", 0.3333, 0.1667, 0.3503], ["Si", 0.5, 0.5, 0.3503], ["Si", 0.6667, 0.8333, 0.3503], ["Si", 0.5, 1.0, 0.3503], ["Si", 0.6667, 0.3333, 0.3503], ["Si", 0.8333, 0.6667, 0.3503], ["Si", 0.8333, 0.1667, 0.3503], ["C", 0.1667, 0.6667, 0.3375], ["C", 0.3333, 0.0, 0.3375], ["C", 0.1667, 0.1667, 0.3375], ["C", 0.3333, 0.5, 0.3375], ["C", 0.5, 0.8333, 0.3375], ["C", 0.5, 0.3333, 0.3375], ["C", 0.6667, 0.6667, 0.3375], ["C", 0.8333, 0.0, 0.3375], ["C", 0.6667, 0.1667, 0.3375], ["C", 0.8333, 0.5, 0.3375], ["C", 0.0, 0.8333, 0.3375], ["C", 0.0, 0.3333, 0.3375], ["H", 0.1667, 0.6667, 0.3159], ["H", 0.3333, 0.0, 0.3159], ["H", 0.1667, 0.1667, 0.3159], ["H", 0.3333, 0.5, 0.3159], ["H", 0.5, 0.8333, 0.3159], ["H", 0.5, 0.3333, 0.3159], ["H", 0.6667, 0.6667, 0.3159], ["H", 0.8333, 0.0, 0.3159], ["H", 0.6667, 0.1667, 0.3159], ["H", 0.8333, 0.5, 0.3159], ["H", 0.0, 0.8333, 0.3159], ["H", 0.0, 0.3333, 0.3159], ["Si", 0.9949, 0.4993, 0.0005], ["Si", 0.1714, 0.8383, 0.9985], ["Si", 0.9994, 0.0018, 0.9993], ["Si", 0.1658, 0.336, 1.0], ["Si", 0.3326, 0.6672, 0.0003], ["Si", 0.3313, 0.1651, 0.0004], ["Si", 0.4998, 0.5035, 0.9989], ["Si", 0.6641, 0.8317, 0.9999], ["Si", 0.4987, 0.9994, 0.0001], ["Si", 0.6657, 0.3331, 0.0024], ["Si", 0.8311, 0.6627, 0.0003], ["Si", 0.8257, 0.1595, 0.9987], ["C", 0.164, 0.6664, 0.0116], ["C", 0.3339, 0.0007, 0.0135], ["C", 0.1647, 0.1677, 0.0122], ["C", 0.3325, 0.5003, 0.0128], ["C", 0.4988, 0.8336, 0.0131], ["C", 0.4983, 0.335, 0.0121], ["C", 0.6674, 0.6666, 0.0125], ["C", 0.8325, 0.9982, 0.0124], ["C", 0.6646, 0.1656, 0.013], ["C", 0.8321, 0.5001, 0.0144], ["C", 0.9995, 0.8332, 0.0108], ["C", 0.9953, 0.3312, 0.0114], ["Si", 0.1663, 0.6669, 0.0505], ["Si", 0.3336, 0.9999, 0.051], ["Si", 0.1661, 0.1668, 0.0507], ["Si", 0.3334, 0.5, 0.0508], ["Si", 0.4997, 0.8335, 0.0509], ["Si", 0.4994, 0.3338, 0.0507], ["Si", 0.6669, 0.6666, 0.0507], ["Si", 0.8333, 0.9996, 0.0506], ["Si", 0.6662, 0.166, 0.051], ["Si", 0.8334, 0.5003, 0.0518], ["Si", 0.9999, 0.8335, 0.0502], ["Si", 0.999, 0.3328, 0.0504], ["C", 0.1667, 0.5, 0.0635], ["C", 0.3333, 0.8333, 0.0635], ["C", 0.1667, 1.0, 0.0635], ["C", 0.3333, 0.3333, 0.0635], ["C", 0.5, 0.6667, 0.0635], ["C", 0.5, 0.1667, 0.0635], ["C", 0.6667, 0.5, 0.0635], ["C", 0.8333, 0.8333, 0.0635], ["C", 0.6667, 1.0, 0.0635], ["C", 0.8333, 0.3333, 0.0635], ["C", 0.0, 0.6667, 0.0635], ["C", 0.0, 0.1667, 0.0635], ["Si", 0.1667, 0.5, 0.1018], ["Si", 0.3333, 0.8333, 0.1018], ["Si", 0.1667, 1.0, 0.1018], ["Si", 0.3333, 0.3333, 0.1018], ["Si", 0.5, 0.6667, 0.1018], ["Si", 0.5, 0.1667, 0.1018], ["Si", 0.6667, 0.5, 0.1018], ["Si", 0.8333, 0.8333, 0.1018], ["Si", 0.6667, 1.0, 0.1018], ["Si", 0.8333, 0.3333, 0.1018], ["Si", 0.0, 0.6667, 0.1018], ["Si", 0.0, 0.1667, 0.1018], ["C", 0.1667, 0.6667, 0.1145], ["C", 0.3333, 0.0, 0.1145], ["C", 0.1667, 0.1667, 0.1145], ["C", 0.3333, 0.5, 0.1145], ["C", 0.5, 0.8333, 0.1145], ["C", 0.5, 0.3333, 0.1145], ["C", 0.6667, 0.6667, 0.1145], ["C", 0.8333, 0.0, 0.1145], ["C", 0.6667, 0.1667, 0.1145], ["C", 0.8333, 0.5, 0.1145], ["C", 0.0, 0.8333, 0.1145], ["C", 0.0, 0.3333, 0.1145], ["Si", 0.1667, 0.6667, 0.1527], ["Si", 0.3333, 0.0, 0.1527], ["Si", 0.1667, 0.1667, 0.1527], ["Si", 0.3333, 0.5, 0.1527], ["Si", 0.5, 0.8333, 0.1527], ["Si", 0.5, 0.3333, 0.1527], ["Si", 0.6667, 0.6667, 0.1527], ["Si", 0.8333, 0.0, 0.1527], ["Si", 0.6667, 0.1667, 0.1527], ["Si", 0.8333, 0.5, 0.1527], ["Si", 0.0, 0.8333, 0.1527], ["Si", 0.0, 0.3333, 0.1527], ["C", 1.0, 0.5, 0.1653], ["C", 0.1667, 0.8333, 0.1653], ["C", 0.0, 0.0, 0.1653], ["C", 0.1667, 0.3333, 0.1653], ["C", 0.3333, 0.6667, 0.1653], ["C", 0.3333, 0.1667, 0.1653], ["C", 0.5, 0.5, 0.1653], ["C", 0.6667, 0.8333, 0.1653], ["C", 0.5, 1.0, 0.1653], ["C", 0.6667, 0.3333, 0.1653], ["C", 0.8333, 0.6667, 0.1653], ["C", 0.8333, 0.1667, 0.1653], ["Si", 1.0, 0.5, 0.2035], ["Si", 0.1667, 0.8333, 0.2035], ["Si", 0.0, 0.0, 0.2035], ["Si", 0.1667, 0.3333, 0.2035], ["Si", 0.3333, 0.6667, 0.2035], ["Si", 0.3333, 0.1667, 0.2035], ["Si", 0.5, 0.5, 0.2035], ["Si", 0.6667, 0.8333, 0.2035], ["Si", 0.5, 1.0, 0.2035], ["Si", 0.6667, 0.3333, 0.2035], ["Si", 0.8333, 0.6667, 0.2035], ["Si", 0.8333, 0.1667, 0.2035], ["C", 0.1667, 0.6667, 0.2163], ["C", 0.3333, 0.0, 0.2163], ["C", 0.1667, 0.1667, 0.2163], ["C", 0.3333, 0.5, 0.2163], ["C", 0.5, 0.8333, 0.2163], ["C", 0.5, 0.3333, 0.2163], ["C", 0.6667, 0.6667, 0.2163], ["C", 0.8333, 0.0, 0.2163], ["C", 0.6667, 0.1667, 0.2163], ["C", 0.8333, 0.5, 0.2163], ["C", 0.0, 0.8333, 0.2163], ["C", 0.0, 0.3333, 0.2163], ["H", 0.1667, 0.6667, 0.2379], ["H", 0.3333, 0.0, 0.2379], ["H", 0.1667, 0.1667, 0.2379], ["H", 0.3333, 0.5, 0.2379], ["H", 0.5, 0.8333, 0.2379], ["H", 0.5, 0.3333, 0.2379], ["H", 0.6667, 0.6667, 0.2379], ["H", 0.8333, 0.0, 0.2379], ["H", 0.6667, 0.1667, 0.2379], ["H", 0.8333, 0.5, 0.2379], ["H", 0.0, 0.8333, 0.2379], ["H", 0.0, 0.3333, 0.2379], ["O", 0.9415, 0.7713, 0.8724], ["O", 0.9923, 0.3505, 0.6274], ["O", 0.0592, 0.2532, 0.6906], ["Ti", 0.8582, 0.7769, 0.6679], ["P", 0.8407, 0.8344, 0.8629], ["Ti", 0.3564, 0.0244, 0.9476], ["O", 0.8218, 0.0061, 0.6246], ["O", 0.5179, 0.3702, 0.7512], ["Ti", 0.3743, 0.2314, 0.7406], ["O", 0.0063, 0.4981, 0.5859], ["O", 0.2366, 0.9426, 0.8108], ["O", 0.4564, 0.4097, 0.8817], ["P", 0.381, 0.2545, 0.671], ["P", 0.1146, 0.1094, 0.8553], ["O", 0.1498, 0.2575, 0.8649], ["O", 0.3382, 0.6672, 0.9673], ["O", 0.6418, 0.2141, 0.6259], ["Ti", 0.3446, 0.742, 0.6218], ["O", 0.1995, 0.0517, 0.8708], ["O", 0.0321, 0.3621, 0.9249], ["O", 0.3069, 0.4713, 0.9254], ["O", 0.8625, 0.0089, 0.9253], ["O", 0.5513, 0.8856, 0.6271], ["O", 0.0053, 0.0092, 0.9656], ["Ti", 0.5174, 0.5483, 0.6313], ["O", 0.1354, 0.295, 0.5872], ["O", 0.2304, 0.561, 0.865], ["P", 0.1555, 0.3538, 0.9354], ["P", 0.9892, 0.8331, 0.599], ["P", 0.0675, 0.1366, 0.6717], ["O", 0.6954, 0.3688, 0.5858], ["O", 0.9921, 0.9719, 0.5859], ["O", 0.9631, 0.6696, 0.8045], ["O", 0.485, 0.5052, 0.591], ["O", 0.166, 0.3452, 0.967], ["O", 0.7996, 0.1304, 0.9668], ["Ti", 0.4621, 0.6494, 0.945], ["Ti", 0.1363, 0.567, 0.7367], ["P", 0.006, 0.4901, 0.6171], ["O", 0.2846, 0.925, 0.9151], ["O", 0.6794, 0.1151, 0.9159], ["O", 0.0445, 0.9334, 0.9196], ["Ti", 0.6435, 0.2617, 0.9094], ["O", 0.9914, 0.7018, 0.6737], ["P", 0.0079, 0.0344, 0.9346], ["O", 0.9629, 0.4965, 0.9668], ["O", 0.3964, 0.4348, 0.8354], ["O", 0.8631, 0.7469, 0.7076], ["O", 0.8255, 0.6277, 0.9662], ["O", 0.9493, 0.0105, 0.8604], ["O", 0.2051, 0.2556, 0.7309], ["O", 0.1619, 0.8521, 0.7614], ["O", 0.288, 0.1567, 0.7807], ["O", 0.322, 0.9028, 0.6289], ["O", 0.2192, 0.6911, 0.8241], ["O", 0.9939, 0.557, 0.8519], ["O", 0.6173, 0.4377, 0.6282], ["Ti", 0.874, 0.6313, 0.8374], ["O", 0.1995, 0.7774, 0.8704], ["O", 0.3417, 0.1496, 0.5897], ["O", 0.7161, 0.8048, 0.8794], ["O", 0.8588, 0.6959, 0.5857], ["O", 0.2441, 0.4989, 0.7133], ["O", 0.1338, 0.8707, 0.712], ["O", 0.8186, 0.779, 0.8335], ["P", 0.2809, 0.1024, 0.8088], ["O", 0.4984, 0.0022, 0.9665], ["Ti", 0.6864, 0.9884, 0.939], ["P", 0.6788, 0.8806, 0.615], ["O", 0.6708, 0.736, 0.6191], ["O", 0.4502, 0.2742, 0.6982], ["O", 0.6828, 0.6548, 0.6631], ["O", 0.2836, 0.7689, 0.7283], ["Ti", 0.427, 0.0804, 0.6163], ["O", 0.8587, 0.4792, 0.6258], ["O", 0.3698, 0.0411, 0.734], ["O", 0.2103, 0.1418, 0.6793], ["O", 0.6705, 0.8867, 0.5836], ["O", 0.412, 0.1923, 0.8271], ["P", 0.821, 0.4864, 0.9554], ["O", 0.9771, 0.8334, 0.6287], ["O", 0.1453, 0.1087, 0.8245], ["O", 0.697, 0.4843, 0.8372], ["O", 0.3949, 0.391, 0.6578], ["O", 0.3887, 0.6099, 0.6358], ["O", 0.0225, 0.3492, 0.7353], ["O", 0.649, 0.8243, 0.9673], ["O", 0.7965, 0.4591, 0.9256], ["P", 0.1613, 0.6427, 0.8529], ["O", 0.5391, 0.8083, 0.9241], ["O", 0.6029, 0.272, 0.8745], ["O", 0.5056, 0.5265, 0.9664], ["O", 0.3342, 0.6956, 0.5865], ["O", 0.1262, 0.8343, 0.5866], ["P", 0.2479, 0.8878, 0.7351], ["O", 0.689, 0.3533, 0.969], ["Ti", 0.1453, 0.7481, 0.7942], ["Ti", 0.3249, 0.4439, 0.8654], ["P", 0.9911, 0.7218, 0.7046], ["O", 0.1345, 0.1928, 0.9278], ["O", 0.9394, 0.9873, 0.6762], ["P", 0.6957, 0.3674, 0.6172], ["O", 0.0827, 0.1828, 0.6425], ["O", 0.4017, 0.166, 0.649], ["O", 0.9922, 0.6012, 0.7209], ["O", 0.1309, 0.6223, 0.6286], ["O", 0.3247, 0.1529, 0.9678], ["O", 0.8509, 0.1771, 0.5852], ["O", 0.4802, 0.1906, 0.9264], ["P", 0.1375, 0.3371, 0.7187], ["Ti", 0.1474, 0.8864, 0.8922], ["O", 0.1955, 0.8615, 0.9664], ["Ti", 0.5222, 0.3519, 0.8517], ["Ti", 0.9828, 0.1894, 0.6108], ["O", 0.1458, 0.603, 0.7712], ["O", 0.4957, 0.0206, 0.5862]]}, "structure_after_r2scan": {"lattice_angstrom": [[9.228, 5.328, 0.0], [-9.228, 5.328, 0.0], [0.0, 0.0, 49.484]], "sites_fractional": [["Si", 0.0017, 0.4993, 0.5527], ["Si", 0.1627, 0.8338, 0.5526], ["Si", 0.0005, 0.9983, 0.5519], ["Si", 0.1636, 0.3282, 0.5548], ["Si", 0.3339, 0.6698, 0.5544], ["Si", 0.3372, 0.1632, 0.5569], ["Si", 0.4988, 0.5035, 0.559], ["Si", 0.6677, 0.8369, 0.5532], ["Si", 0.5008, 0.0022, 0.5537], ["Si", 0.6697, 0.3363, 0.5528], ["Si", 0.834, 0.6694, 0.5519], ["Si", 0.835, 0.1688, 0.5527], ["C", 0.1664, 0.6682, 0.5415], ["C", 0.3318, 0.9983, 0.5413], ["C", 0.1702, 0.1651, 0.5422], ["C", 0.3319, 0.4994, 0.5434], ["C", 0.5009, 0.8347, 0.5412], ["C", 0.5, 0.3355, 0.5436], ["C", 0.6648, 0.6667, 0.5423], ["C", 0.835, 0.0012, 0.5406], ["C", 0.6679, 0.1689, 0.5408], ["C", 0.8361, 0.5029, 0.5408], ["C", 0.9991, 0.8335, 0.5391], ["C", 0.0019, 0.3346, 0.5405], ["Si", 0.1669, 0.667, 0.5029], ["Si", 0.3329, 0.9999, 0.5032], ["Si", 0.1681, 0.1665, 0.5034], ["Si", 0.3333, 0.4996, 0.5041], ["Si", 0.4999, 0.8333, 0.503], ["Si", 0.4991, 0.3337, 0.5042], ["Si", 0.6652, 0.6658, 0.5035], ["Si", 0.8336, 0.0001, 0.5026], ["Si", 0.6667, 0.1669, 0.5028], ["Si", 0.8339, 0.5005, 0.5026], ["Si", 0.9999, 0.8335, 0.5019], ["Si", 0.0006, 0.3337, 0.5027], ["C", 0.1667, 0.5, 0.4903], ["C", 0.3333, 0.8333, 0.4903], ["C", 0.1667, 1.0, 0.4903], ["C", 0.3333, 0.3333, 0.4903], ["C", 0.5, 0.6667, 0.4903], ["C", 0.5, 0.1667, 0.4903], ["C", 0.6667, 0.5, 0.4903], ["C", 0.8333, 0.8333, 0.4903], ["C", 0.6667, 1.0, 0.4903], ["C", 0.8333, 0.3333, 0.4903], ["C", 0.0, 0.6667, 0.4903], ["C", 0.0, 0.1667, 0.4903], ["Si", 0.1667, 0.5, 0.452], ["Si", 0.3333, 0.8333, 0.452], ["Si", 0.1667, 1.0, 0.452], ["Si", 0.3333, 0.3333, 0.452], ["Si", 0.5, 0.6667, 0.452], ["Si", 0.5, 0.1667, 0.452], ["Si", 0.6667, 0.5, 0.452], ["Si", 0.8333, 0.8333, 0.452], ["Si", 0.6667, 1.0, 0.452], ["Si", 0.8333, 0.3333, 0.452], ["Si", 0.0, 0.6667, 0.452], ["Si", 0.0, 0.1667, 0.452], ["C", 0.1667, 0.6667, 0.4393], ["C", 0.3333, 0.0, 0.4393], ["C", 0.1667, 0.1667, 0.4393], ["C", 0.3333, 0.5, 0.4393], ["C", 0.5, 0.8333, 0.4393], ["C", 0.5, 0.3333, 0.4393], ["C", 0.6667, 0.6667, 0.4393], ["C", 0.8333, 0.0, 0.4393], ["C", 0.6667, 0.1667, 0.4393], ["C", 0.8333, 0.5, 0.4393], ["C", 0.0, 0.8333, 0.4393], ["C", 0.0, 0.3333, 0.4393], ["Si", 0.1667, 0.6667, 0.4011], ["Si", 0.3333, 0.0, 0.4011], ["Si", 0.1667, 0.1667, 0.4011], ["Si", 0.3333, 0.5, 0.4011], ["Si", 0.5, 0.8333, 0.4011], ["Si", 0.5, 0.3333, 0.4011], ["Si", 0.6667, 0.6667, 0.4011], ["Si", 0.8333, 0.0, 0.4011], ["Si", 0.6667, 0.1667, 0.4011], ["Si", 0.8333, 0.5, 0.4011], ["Si", 0.0, 0.8333, 0.4011], ["Si", 0.0, 0.3333, 0.4011], ["C", 1.0, 0.5, 0.3885], ["C", 0.1667, 0.8333, 0.3885], ["C", 0.0, 0.0, 0.3885], ["C", 0.1667, 0.3333, 0.3885], ["C", 0.3333, 0.6667, 0.3885], ["C", 0.3333, 0.1667, 0.3885], ["C", 0.5, 0.5, 0.3885], ["C", 0.6667, 0.8333, 0.3885], ["C", 0.5, 1.0, 0.3885], ["C", 0.6667, 0.3333, 0.3885], ["C", 0.8333, 0.6667, 0.3885], ["C", 0.8333, 0.1667, 0.3885], ["Si", 1.0, 0.5, 0.3503], ["Si", 0.1667, 0.8333, 0.3503], ["Si", 0.0, 0.0, 0.3503], ["Si", 0.1667, 0.3333, 0.3503], ["Si", 0.3333, 0.6667, 0.3503], ["Si", 0.3333, 0.1667, 0.3503], ["Si", 0.5, 0.5, 0.3503], ["Si", 0.6667, 0.8333, 0.3503], ["Si", 0.5, 1.0, 0.3503], ["Si", 0.6667, 0.3333, 0.3503], ["Si", 0.8333, 0.6667, 0.3503], ["Si", 0.8333, 0.1667, 0.3503], ["C", 0.1667, 0.6667, 0.3375], ["C", 0.3333, 0.0, 0.3375], ["C", 0.1667, 0.1667, 0.3375], ["C", 0.3333, 0.5, 0.3375], ["C", 0.5, 0.8333, 0.3375], ["C", 0.5, 0.3333, 0.3375], ["C", 0.6667, 0.6667, 0.3375], ["C", 0.8333, 0.0, 0.3375], ["C", 0.6667, 0.1667, 0.3375], ["C", 0.8333, 0.5, 0.3375], ["C", 0.0, 0.8333, 0.3375], ["C", 0.0, 0.3333, 0.3375], ["H", 0.1667, 0.6667, 0.3159], ["H", 0.3333, 0.0, 0.3159], ["H", 0.1667, 0.1667, 0.3159], ["H", 0.3333, 0.5, 0.3159], ["H", 0.5, 0.8333, 0.3159], ["H", 0.5, 0.3333, 0.3159], ["H", 0.6667, 0.6667, 0.3159], ["H", 0.8333, 0.0, 0.3159], ["H", 0.6667, 0.1667, 0.3159], ["H", 0.8333, 0.5, 0.3159], ["H", 0.0, 0.8333, 0.3159], ["H", 0.0, 0.3333, 0.3159], ["Si", 0.9949, 0.4977, 0.0005], ["Si", 0.1716, 0.837, 0.9984], ["Si", 0.0008, 0.0006, 0.9988], ["Si", 0.166, 0.3349, 0.9999], ["Si", 0.3333, 0.6663, 0.0002], ["Si", 0.3325, 0.1645, 0.0002], ["Si", 0.5003, 0.5028, 0.9991], ["Si", 0.6653, 0.8314, 0.0], ["Si", 0.4989, 0.9988, 0.0003], ["Si", 0.6657, 0.3318, 0.0025], ["Si", 0.831, 0.6613, 0.0002], ["Si", 0.8266, 0.1582, 0.9986], ["C", 0.1643, 0.6653, 0.0114], ["C", 0.3339, 0.9998, 0.0135], ["C", 0.1654, 0.1669, 0.0119], ["C", 0.3324, 0.4993, 0.0128], ["C", 0.4994, 0.8329, 0.013], ["C", 0.4987, 0.3341, 0.0121], ["C", 0.668, 0.6661, 0.0126], ["C", 0.8343, 0.9975, 0.0122], ["C", 0.6653, 0.1649, 0.0129], ["C", 0.8323, 0.499, 0.0143], ["C", 0.9997, 0.8321, 0.0106], ["C", 0.9959, 0.3303, 0.0113], ["Si", 0.1663, 0.6666, 0.0503], ["Si", 0.3335, 0.9997, 0.051], ["Si", 0.1661, 0.1665, 0.0505], ["Si", 0.3333, 0.4998, 0.0507], ["Si", 0.4998, 0.8334, 0.0508], ["Si", 0.4993, 0.3335, 0.0507], ["Si", 0.6671, 0.6666, 0.0507], ["Si", 0.8338, 0.9995, 0.0505], ["Si", 0.6663, 0.1659, 0.0509], ["Si", 0.8333, 0.5001, 0.0516], ["Si", 0.9998, 0.8332, 0.0501], ["Si", 0.9989, 0.3325, 0.0503], ["C", 0.1667, 0.5, 0.0635], ["C", 0.3333, 0.8333, 0.0635], ["C", 0.1667, 1.0, 0.0635], ["C", 0.3333, 0.3333, 0.0635], ["C", 0.5, 0.6667, 0.0635], ["C", 0.5, 0.1667, 0.0635], ["C", 0.6667, 0.5, 0.0635], ["C", 0.8333, 0.8333, 0.0635], ["C", 0.6667, 1.0, 0.0635], ["C", 0.8333, 0.3333, 0.0635], ["C", 0.0, 0.6667, 0.0635], ["C", 0.0, 0.1667, 0.0635], ["Si", 0.1667, 0.5, 0.1018], ["Si", 0.3333, 0.8333, 0.1018], ["Si", 0.1667, 1.0, 0.1018], ["Si", 0.3333, 0.3333, 0.1018], ["Si", 0.5, 0.6667, 0.1018], ["Si", 0.5, 0.1667, 0.1018], ["Si", 0.6667, 0.5, 0.1018], ["Si", 0.8333, 0.8333, 0.1018], ["Si", 0.6667, 1.0, 0.1018], ["Si", 0.8333, 0.3333, 0.1018], ["Si", 0.0, 0.6667, 0.1018], ["Si", 0.0, 0.1667, 0.1018], ["C", 0.1667, 0.6667, 0.1145], ["C", 0.3333, 0.0, 0.1145], ["C", 0.1667, 0.1667, 0.1145], ["C", 0.3333, 0.5, 0.1145], ["C", 0.5, 0.8333, 0.1145], ["C", 0.5, 0.3333, 0.1145], ["C", 0.6667, 0.6667, 0.1145], ["C", 0.8333, 0.0, 0.1145], ["C", 0.6667, 0.1667, 0.1145], ["C", 0.8333, 0.5, 0.1145], ["C", 0.0, 0.8333, 0.1145], ["C", 0.0, 0.3333, 0.1145], ["Si", 0.1667, 0.6667, 0.1527], ["Si", 0.3333, 0.0, 0.1527], ["Si", 0.1667, 0.1667, 0.1527], ["Si", 0.3333, 0.5, 0.1527], ["Si", 0.5, 0.8333, 0.1527], ["Si", 0.5, 0.3333, 0.1527], ["Si", 0.6667, 0.6667, 0.1527], ["Si", 0.8333, 0.0, 0.1527], ["Si", 0.6667, 0.1667, 0.1527], ["Si", 0.8333, 0.5, 0.1527], ["Si", 0.0, 0.8333, 0.1527], ["Si", 0.0, 0.3333, 0.1527], ["C", 1.0, 0.5, 0.1653], ["C", 0.1667, 0.8333, 0.1653], ["C", 0.0, 0.0, 0.1653], ["C", 0.1667, 0.3333, 0.1653], ["C", 0.3333, 0.6667, 0.1653], ["C", 0.3333, 0.1667, 0.1653], ["C", 0.5, 0.5, 0.1653], ["C", 0.6667, 0.8333, 0.1653], ["C", 0.5, 1.0, 0.1653], ["C", 0.6667, 0.3333, 0.1653], ["C", 0.8333, 0.6667, 0.1653], ["C", 0.8333, 0.1667, 0.1653], ["Si", 1.0, 0.5, 0.2035], ["Si", 0.1667, 0.8333, 0.2035], ["Si", 0.0, 0.0, 0.2035], ["Si", 0.1667, 0.3333, 0.2035], ["Si", 0.3333, 0.6667, 0.2035], ["Si", 0.3333, 0.1667, 0.2035], ["Si", 0.5, 0.5, 0.2035], ["Si", 0.6667, 0.8333, 0.2035], ["Si", 0.5, 1.0, 0.2035], ["Si", 0.6667, 0.3333, 0.2035], ["Si", 0.8333, 0.6667, 0.2035], ["Si", 0.8333, 0.1667, 0.2035], ["C", 0.1667, 0.6667, 0.2163], ["C", 0.3333, 0.0, 0.2163], ["C", 0.1667, 0.1667, 0.2163], ["C", 0.3333, 0.5, 0.2163], ["C", 0.5, 0.8333, 0.2163], ["C", 0.5, 0.3333, 0.2163], ["C", 0.6667, 0.6667, 0.2163], ["C", 0.8333, 0.0, 0.2163], ["C", 0.6667, 0.1667, 0.2163], ["C", 0.8333, 0.5, 0.2163], ["C", 0.0, 0.8333, 0.2163], ["C", 0.0, 0.3333, 0.2163], ["H", 0.1667, 0.6667, 0.2379], ["H", 0.3333, 0.0, 0.2379], ["H", 0.1667, 0.1667, 0.2379], ["H", 0.3333, 0.5, 0.2379], ["H", 0.5, 0.8333, 0.2379], ["H", 0.5, 0.3333, 0.2379], ["H", 0.6667, 0.6667, 0.2379], ["H", 0.8333, 0.0, 0.2379], ["H", 0.6667, 0.1667, 0.2379], ["H", 0.8333, 0.5, 0.2379], ["H", 0.0, 0.8333, 0.2379], ["H", 0.0, 0.3333, 0.2379], ["O", 0.964, 0.7691, 0.87], ["O", 0.9909, 0.3477, 0.6278], ["O", 0.0527, 0.2266, 0.6908], ["Ti", 0.8305, 0.7457, 0.6641], ["P", 0.862, 0.8309, 0.8605], ["Ti", 0.3565, 0.0197, 0.9475], ["O", 0.8213, 0.0131, 0.6249], ["O", 0.5465, 0.3416, 0.7469], ["Ti", 0.3908, 0.2196, 0.7366], ["O", 0.0072, 0.4973, 0.5863], ["O", 0.2698, 0.9367, 0.806], ["O", 0.4691, 0.4073, 0.8767], ["P", 0.3734, 0.2361, 0.6694], ["P", 0.1385, 0.103, 0.8506], ["O", 0.172, 0.2534, 0.858], ["O", 0.3415, 0.6679, 0.9672], ["O", 0.6464, 0.2051, 0.6256], ["Ti", 0.3438, 0.7326, 0.6223], ["O", 0.2225, 0.0508, 0.868], ["O", 0.038, 0.3627, 0.9243], ["O", 0.3129, 0.4709, 0.9263], ["O", 0.8714, 0.0051, 0.9247], ["O", 0.5502, 0.8786, 0.6265], ["O", 0.0116, 0.0062, 0.9648], ["Ti", 0.5168, 0.5358, 0.6338], ["O", 0.1367, 0.2947, 0.5873], ["O", 0.2579, 0.5639, 0.8619], ["P", 0.1603, 0.3538, 0.9352], ["P", 0.9906, 0.8304, 0.5987], ["P", 0.0602, 0.1147, 0.6705], ["O", 0.7014, 0.3602, 0.5854], ["O", 0.9953, 0.9712, 0.5863], ["O", 0.986, 0.6684, 0.8026], ["O", 0.4986, 0.519, 0.5914], ["O", 0.1651, 0.3427, 0.9669], ["O", 0.8011, 0.1271, 0.9667], ["Ti", 0.4652, 0.648, 0.9452], ["Ti", 0.1278, 0.5509, 0.7329], ["P", 0.0042, 0.4874, 0.6175], ["O", 0.2945, 0.9156, 0.9142], ["O", 0.6817, 0.1119, 0.9163], ["O", 0.0641, 0.9407, 0.9181], ["Ti", 0.6443, 0.2555, 0.909], ["O", 0.971, 0.6816, 0.6711], ["P", 0.0188, 0.0338, 0.9337], ["O", 0.9612, 0.4932, 0.9667], ["O", 0.4224, 0.4278, 0.8288], ["O", 0.8465, 0.7293, 0.7051], ["O", 0.824, 0.6243, 0.966], ["O", 0.973, 0.0042, 0.8552], ["O", 0.2258, 0.2595, 0.7289], ["O", 0.1681, 0.8402, 0.7577], ["O", 0.3115, 0.149, 0.7764], ["O", 0.3219, 0.8943, 0.628], ["O", 0.2389, 0.6872, 0.821], ["O", 0.0188, 0.5573, 0.8503], ["O", 0.6055, 0.4177, 0.6261], ["Ti", 0.8952, 0.625, 0.8354], ["O", 0.2252, 0.7805, 0.8677], ["O", 0.3458, 0.145, 0.5896], ["O", 0.7446, 0.8112, 0.878], ["O", 0.8577, 0.695, 0.5856], ["O", 0.2352, 0.4858, 0.7086], ["O", 0.1178, 0.8525, 0.709], ["O", 0.8288, 0.7634, 0.832], ["P", 0.3081, 0.0947, 0.8044], ["O", 0.4974, 0.0017, 0.9667], ["Ti", 0.6959, 0.9848, 0.9387], ["P", 0.6841, 0.8771, 0.6171], ["O", 0.6925, 0.7486, 0.6291], ["O", 0.4483, 0.2647, 0.6961], ["O", 0.6592, 0.5959, 0.6647], ["O", 0.2731, 0.7501, 0.7223], ["Ti", 0.4304, 0.071, 0.6153], ["O", 0.8553, 0.4747, 0.6258], ["O", 0.3652, 0.0222, 0.7277], ["O", 0.2049, 0.1201, 0.6776], ["O", 0.6754, 0.8525, 0.586], ["O", 0.4379, 0.1858, 0.8228], ["P", 0.8193, 0.4829, 0.9553], ["O", 0.979, 0.826, 0.6283], ["O", 0.1699, 0.0941, 0.82], ["O", 0.7213, 0.4712, 0.835], ["O", 0.3803, 0.3694, 0.656], ["O", 0.3947, 0.6061, 0.6371], ["O", 0.0312, 0.3352, 0.7348], ["O", 0.6529, 0.8247, 0.9673], ["O", 0.795, 0.4549, 0.9256], ["P", 0.1864, 0.645, 0.8503], ["O", 0.5482, 0.8071, 0.9239], ["O", 0.6078, 0.2618, 0.8733], ["O", 0.5072, 0.5257, 0.9667], ["O", 0.3315, 0.6868, 0.5871], ["O", 0.1268, 0.8309, 0.5864], ["P", 0.2412, 0.8704, 0.7301], ["O", 0.6877, 0.3502, 0.969], ["Ti", 0.1645, 0.7405, 0.7907], ["Ti", 0.3458, 0.4414, 0.8578], ["P", 0.974, 0.7044, 0.7019], ["O", 0.142, 0.1944, 0.9277], ["O", 0.9323, 0.9657, 0.6741], ["P", 0.6946, 0.3565, 0.6165], ["O", 0.0802, 0.1733, 0.642], ["O", 0.4046, 0.1518, 0.6486], ["O", 0.9798, 0.5857, 0.7184], ["O", 0.1292, 0.6176, 0.6295], ["O", 0.3301, 0.1515, 0.9676], ["O", 0.8482, 0.1719, 0.5852], ["O", 0.4795, 0.186, 0.9252], ["P", 0.1431, 0.3251, 0.7167], ["Ti", 0.1669, 0.885, 0.8901], ["O", 0.1971, 0.86, 0.9662], ["Ti", 0.542, 0.3429, 0.8483], ["Ti", 0.9838, 0.1896, 0.6106], ["O", 0.1562, 0.5934, 0.7673], ["O", 0.5018, 0.0142, 0.5859]]}, "definitions": "The barrier for holes is the channel's valence edge less the insulator's, and that for electrons is the insulator's conduction edge less the channel's. By our own rule, the glass's valence edge passes over one filled level for every 20 anions, which in oxides usually puts it 0.2 to 0.7 eV under the highest, and with nitrogen can put it further. Its conduction edge passes over up to as many empty levels that are spread over fewer than ten atoms.", "run_times": ["r²SCAN and HSE06 on the channel's crystal (8 atoms): 8 s on 16 vCPUs (Intel Xeon).", "melt, quench and vibrations of the glass with PET-MAD, 6 runs (104 atoms): 1,196 to 1,385 s each on 4 vCPUs (Intel Xeon).", "r²SCAN relaxation of the glass in the DFT code, 6 runs (104 atoms): 151 to 1,055 s each on 16 vCPUs (AMD EPYC, Intel Xeon).", "levels of the glass in the DFT code, once with HSE06 and twice with dielectric-dependent PBE0, 6 runs (104 atoms): 420 to 605 s each on 16 vCPUs (AMD EPYC, Intel Xeon).", "melt and quench of the insulator on the channel with PET-MAD, 10 runs (284 atoms): 857 to 1,917 s each on 16 vCPUs (AMD EPYC, Intel Xeon).", "r²SCAN relaxation of the stack in the DFT code, 10 runs (380 atoms): 222 to 725 s each on 16 vCPUs (AMD EPYC, Intel Xeon)."]}